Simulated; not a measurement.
{"step": "SiH2* → SiH* + H*", "face": "Rh(100)", "about": "Part of a network of reactions for the thermal atomic layer deposition of Rh on itself. The slab was cut from the crystal at rev-vdW-DF2's lattice (a = 3.811 Å), and is 7.6 Å thick, with its lowest 60% of atoms held. In rev-vdW-DF2 its surface energy is 14% above that of the lowest face that was tried, (111). In rev-vdW-DF2's tests of this slab with Cl, CO and an adatom, a finer k-mesh than the energies' moved an energy of adsorption by up to 0.01 eV (0.6%), a wider cell (where the site was the same) by 0.007 eV (0.4%), and more held layers by 0.02 eV (1.1%), where the percentages are of those energies' mean size.", "method": "Plane-wave PAW DFT in our DFT code. rev-vdW-DF2 made the structures and vibrations, from starts that learned potentials proposed, and r²SCAN+rVV10, optB88-vdW and RPBE are single points on those structures. optB88-vdW is close kin to rev-vdW-DF2, so their agreement shows little, and RPBE has no dispersion, so it binds large fragments too weakly. A star marks what is adsorbed. Each fragment is alone in its cell on a clean face, where a film that grows is crowded and rough. Energies are electronic, with no zero-point energy unless they say so. The slab is Rh80, with its lowest 48 atoms held, in a cell of 1.16 nm² by 22.5 Å, with a dipole correction. Its k-mesh is 2×2 shifted for structures and 3×3 for energies, which are extrapolated from a Gaussian smearing of 0.2 eV. Each energy had a search for lower electronic states. rev-vdW-DF2's also tested for a magnet, and the other methods have spin only where it found one. Wavenumbers are with the slab held still, so by the reduced mass the stretch of a bond to one of its atoms is too low, by up to about half where that atom is much the lighter. Reactants and products are each at their lowest found, and apart, from runs that aren't among those timed here. Atoms count as bonded within 1.22 times the sum of their covalent radii plus 0.1 Å, and hollows of different stacking aren't told apart.", "search": "The learned potential PET-MAD began 36 scans and 80 guesses with the bonds half made, and refined the lowest. Another learned potential climbed from 32 copies of the lowest tops. DFT tried 3 of the lowest paths, and a lower one may exist. Moves between sites and conformers are taken to be faster than the step. One calculator jumped between all these structures, which is the likely cause of any warning on its trajectory's energy.", "known_errors": ["Against 15 barriers of small molecules on Ru, Rh, Ir and NiAl, derived from measurements (three are those of functionals that match molecular beams, one of them RPBE), the mean absolute error was 0.41 eV (46% of the mean size) in rev-vdW-DF2, 0.50 (55%) in r²SCAN+rVV10, 0.35 (39%) in optB88-vdW and 0.16 (18%) in RPBE. On average rev-vdW-DF2 put the 7 from the gas 0.56 eV (77%) too low, the 5 splittings on the surface 0.29 eV (31%) too low and the 3 recombinations 0.28 eV (22%) too high. In rev-vdW-DF2, 29 differences between them of over 0.2 eV (0.87 on average) were 58% off, and 86% had the right sign. So rev-vdW-DF2 missed our pass mark (0.2 eV and 25%, with differences under 50% off and 85% right in sign). RPBE met it. Trends between faces are barely tested. No measured case had a halogen, a precursor or a large ligand, or was on Mo or a silicide.", "A random 162 steps were searched again on PET-MAD alone, about three times as hard and from another seed. In rev-vdW-DF2 its top was over 0.1 eV lower (about 14% of a typical barrier) in 24, and that much higher in 11. Only 10 of the lower ones were converged saddles that lead to the products, and those were at most 0.5 eV lower.", "As a test of the program alone, VASP made r²SCAN+rVV10 single points on the same structures for 1099 steps of smaller fragments without spin. Its barriers differed from our DFT code's by a mean 0.004 eV (0.6% of their mean size), and by at most 0.03."], "outcome": "On the lowest proposed path DFT found no saddle, and its start relaxed straight to the products. The top is no stationary point: DFT relaxed it with its reacting coordinates held where PET-MAD's path was highest, and with springs on any other bond within the adsorbate that was about to part. Its distances from the slab were held too, as a first relaxation slid away from that point or was otherwise unsound.", "rates": {"about": "By transition-state theory, at kT/h over the highest in free energy of the top and the two sides, with no tunnelling, diffusion or count of equivalent paths. Where two fragments meet, a constant is per site, and is to be multiplied by both coverages. The adsorbate's atoms vibrate harmonically on a rigid slab, with imaginary modes and those under 50 cm⁻¹ raised to that, which understates the entropy of what is loosely bound.", "°C": [200, 300, 400], "backward": {"rev-vdW-DF2_zero_point_change_to_the_top_eV": 0.03, "rev-vdW-DF2_prefactor_over_the_top_at_300_°C_per_s": "5.6e+12", "log10_rate_constant_per_s": {"rev-vdW-DF2": [-4.4, -1.4, 0.7], "r²SCAN+rVV10": [-6.5, -3.2, -0.8], "optB88-vdW": [-2.9, -0.2, 1.8], "RPBE": [-3.0, -0.2, 1.7], "range": [3.6, 3.0, 2.6], "range_without_RPBE": [3.6, 3.0, 2.6]}}}, "in_rev-vdW-DF2": {"apart": {"H*": "H to 2 Rh", "SiH*": "Si to 4 Rh"}, "along_the_path": {"top": {"eV_against_the_top_on_the_structures_mesh": 0.0, "parting_Si1–H3_Å": 1.5, "bonded": "Si to 2 Rh"}, "after": {"eV_against_the_top_on_the_structures_mesh": -1.58, "parting_Si1–H3_Å": 4.13, "bonded": "Si to 4 Rh; H to 2 Rh"}}, "at_the_top": {"bonds_to_the_slab_Å": {"Si1–Rh(s)": [2.31, 2.31]}, "own_bonds_Å": {"Si1–H2": 1.5, "Si1–H3": 1.5}, "bader_charge_e": 0.62, "bader_charges_e": {"Si1": 1.9, "H2": -0.64, "H3": -0.64}, "work_function_eV": {"clean": 5.37, "with_it": 5.34}, "d_band_centre_of_the_bonded_atoms_when_clean_eV": -1.69, "largest_move_of_a_slab_atom_Å": 0.04, "wavenumbers_cm-1": "73i 210 308 352 376 519 907 2068 2118", "structure_Å": "Si1 0.00 0.00 1.92; H2 0.00 1.19 2.83; H3 0.00 -1.20 2.80; Rh(s) -1.35 0.03 0.04; Rh(s) 1.35 0.03 0.04"}}, "notes": ["SiH2* has no energy, as it relaxed to SiH* + H*."], "run_times": ["a search for a fragment's poses with the learned potential PET-MAD (83 atoms): 249 s on 16 vCPUs (Intel Xeon).", "a search for a step's saddles with the learned potential PET-MAD (83 atoms): 2,045 s on 16 vCPUs (AMD EPYC).", "rev-vdW-DF2 search for a saddle and its ends in our DFT code, with the learned potential PET-MAD choosing the steps (83 atoms): 1,854 s on 16 vCPUs (Intel Xeon).", "rev-vdW-DF2 relaxation of a slab in our DFT code (80 atoms): 67 s on 16 vCPUs (Intel Xeon).", "rev-vdW-DF2 single point on a slab in our DFT code, with a search for lower electronic states, 3 runs (80 to 83 atoms): 26 to 531 s each on 16 vCPUs (AMD EPYC).", "r²SCAN+rVV10 single point on a slab in our DFT code, with a search for lower electronic states, 2 runs (80 to 83 atoms): 190 to 309 s each on 16 vCPUs (AMD EPYC, Intel Xeon).", "optB88-vdW single point on a slab in our DFT code, with a search for lower electronic states, 2 runs (80 to 83 atoms): 87 to 98 s each on 16 vCPUs (Intel Xeon).", "RPBE single point on a slab in our DFT code, with a search for lower electronic states, 2 runs (80 to 83 atoms): 41 to 84 s each on 16 vCPUs (Intel Xeon).", "searches for saddles and their ends with a learned potential, and not DFT (83 atoms): 25 s on one shared H100.", "rev-vdW-DF2 relaxation of a held top in our DFT code, with the learned potential PET-MAD choosing the steps (83 atoms): 67 s on 16 vCPUs (AMD EPYC).", "rev-vdW-DF2 force constants of an adsorbate by finite differences in our DFT code (83 atoms): 281 s on 16 vCPUs (AMD EPYC)."]}